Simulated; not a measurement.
{"formula": "Sr2CoScPO3", "space_group": "P4/nmm", "property": "Bader charges", "method": {"name": "r²SCAN, with Bader's analysis of the density", "program": "our DFT code", "known_error": "In our tests on over 100 crystals, our DFT code's and VASP's mean charges of an element differed by 0.01 e in the median, and by about 0.3 e at most, in perchlorates, where our DFT code's match a calculation with all the electrons."}, "notes": ["Sites are numbered by element in the order of the structure's list, and are given only where an element's atoms differ by 0.05 e or more.", "A Bader charge is not an oxidation state: in a salt it's usually smaller, and in an alloy it also counts how the atoms share the space.", "Our own script averages the atoms' charges, and gives any maximum of the density on a bond between two like atoms of a non-metal or metalloid to those atoms.", "Electrons between the atoms, as in an electride, count as an atom's unless the density has a maximum there.", "The remaining notes are on the crystal's structure and ground state.", "Without a U, r²SCAN can turn an insulating oxide or halide with moments into a metal.", "r²SCAN can give a metal moments that are too large, or that the real one lacks, and can choose the wrong order."], "caution": "The crystal's structure or ground state is in some doubt; see the notes after the results.", "values": {"mean_charges_e": {"Sr": 1.55, "Co": 0.15, "Sc": 1.99, "P": -0.88, "O": -1.45}, "charges_of_unlike_sites_e": {"Sr1": 1.52, "Sr2": 1.58}, "mean_basin_volumes_Å3": {"Sr": 17.0, "Co": 12.8, "Sc": 8.5, "P": 22.3, "O": 15.1}}, "structure": {"origin_choice": 2, "cell": {"a": 4, "c": 15.38}, "sites": [["Sr", "2c", 0.25, 0.25, 0.1771], ["Sr", "2c", 0.25, 0.25, 0.4117], ["Co", "2a", 0.75, 0.25, 0], ["Sc", "2c", 0.25, 0.25, 0.698], ["P", "2c", 0.25, 0.25, 0.9337], ["O", "2c", 0.25, 0.25, 0.5688], ["O", "4f", 0.75, 0.25, 0.279]], "relaxed_in": "r²SCAN", "starting_structure": "a calculated one from the Open Quantum Materials Database"}, "ground_state": {"method": "r²SCAN", "program": "our DFT code", "energy_above_hull_meV_per_atom": 0, "magnetic_order": "ferromagnetic", "kind_of_order_is_decided_in_this_method": false}, "notes_on_the_results": {"notes": ["The remaining notes are on the crystal's structure and ground state.", "The magnetic order is undecided, since the lowest states are too close to rank with confidence."]}, "run_times": {"this_property": ["Our DFT code, r²SCAN single point with Bader charges (16 atoms, 392 k-points, spin-polarised): 20 s on 16 vCPUs (AMD EPYC)."]}}